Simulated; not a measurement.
{"formula": "Mg3N2", "space_group": "C2/m", "property": "relaxed structure and formation energy", "method": {"name": "r²SCAN", "program": "dft", "known_error": "On compounds other than oxides and halides in our tests, it missed measured formation enthalpies by 0.06 eV per atom and volumes by 1.6% on average. Its competing phases and elements may have used any of our builds. Put on one zero, their energies agreed within 0.13 meV per atom in nine of ten, but about one magnetic run in fifty ended in another state."}, "notes": ["A learned potential took the relaxation's first steps, and DFT finished it. No distortion of lower symmetry was looked for, except any that an order of spins or orbitals brings, so the crystal may be unstable against one.", "The hull is built from a list of measured and predicted phases of these elements, in the same method. Most of those were relaxed by a learned potential and then loosely by DFT, which in a few left the potential's cell as it was.", "A label such as Mg1 counts that element's sites, in the structure's order.", "The formation energy is relative to hcp Mg and N₂ molecules.", "The gap in r²SCAN is typically 20 to 30% too narrow, by our tests."], "values": {"formation_energy_eV_per_atom": -0.83, "energy_above_hull_meV_per_atom": 92, "cohesive_energy_eV_per_atom": 3.77, "band_gap_eV": 2.14, "gap_is_direct": true, "least_direct_gap_eV": 2.14, "density_g_per_cm3": 2.91, "volume_Å3_per_atom": 11.5, "magnetic_order": "none", "dimensions_of_bonding": 3, "is_polar": false, "nearest_neighbours_Å": {"Mg–N": 2.02}, "neighbours": {"Mg1": "6 N (4 at 2.30 and 2 at 2.55 Å) [MgN₆ octahedron, uneven bonds]", "Mg2": "4 N (2 at 2.06, 1 at 2.13 and 1 at 2.37 Å) [MgN₄ tetrahedron, uneven bonds, angles 101 to 119°]", "Mg3": "4 N (2 at 2.11, 1 at 2.14 and 1 at 2.37 Å) [MgN₄, with angles of 85, 99, 102 and 128°]", "Mg4": "4 N (1 at 2.02, 2 at 2.11 and 1 at 2.16 Å) [MgN₄ tetrahedron, angles 102 to 121°]", "Mg5": "5 N (1 at 2.06, 2 at 2.28 and 2 at 2.32 Å) [MgN₅ square pyramid]", "N1 and N2": "7 Mg at 2.11 to 2.55 Å", "N3": "6 Mg (1 at 2.02, 3 at 2.06 and 2 at 2.30 Å)"}, "shortest_distances_of_other_pairs_Å": {"Mg–Mg": 2.61}, "lowest_mixture_of_other_formulas": [{"formula": "Mg2N", "space_group": "R-3m", "share_of_atoms": 0.9, "formation_energy_eV_per_atom": -0.616, "structure_is_by_analogy": true}, {"formula": "N2", "space_group": "Pa-3", "share_of_atoms": 0.1, "formation_energy_eV_per_atom": -0.016, "structure_is_from": "the Materials Project"}], "energy_above_that_mixture_meV_per_atom": -274}, "measured": ["Measured on Mg3N2 (Ia-3): band gap 2.8 eV.", "Measured on Mg3N2 (anti-bixbyite, Ia-3): band gap 2.8 eV.", "Measured on Mg3N2 (Ia-3): cohesive energy 442.96 kcal/mol, or 3.8417 eV per atom (enthalpy of atomisation at 298.15 K).", "Measured on Mg3N2 (Ia-3): cohesive energy 442.96 kcal/mol (enthalpy of atomisation at 298.15 K).", "Measured on Mg3N2 (Ia-3): density 2.712 g/cm³ (298 K).", "Measured on Mg3N2 (Ia-3): density 2.71 g/cm³ (specific gravity).", "Measured on Mg3N2 (Ia-3): formation enthalpy -110.24 kcal/mol (298.15 K).", "Measured on Mg3N2 (Ia-3): formation enthalpy -0.954 eV/atom (298 K).", "Measured on Mg3N2 (Ia-3): formation enthalpy -461.08 kJ/mol, or -0.95575 eV/atom (298 K)."], "structure": {"cell": {"a": 13.246, "b": 3.284, "c": 8.076, "beta": 100.74}, "sites": [["Mg", "2a", 0, 0, 0], ["Mg", "4i", 0.0353, 0, 0.6647], ["Mg", "4i", 0.2901, 0, 0.3782], ["Mg", "4i", 0.3277, 0, 0.0306], ["Mg", "4i", 0.3771, 0, 0.7188], ["N", "4i", 0.1358, 0, 0.4873], ["N", "4i", 0.1896, 0, 0.1371], ["N", "4i", 0.4677, 0, 0.182]], "relaxed_in": "r²SCAN", "before_relaxation": {"source": "a calculated one from the Alexandria database", "space_group": "C2/m", "cell": {"a": 13.439, "b": 3.305, "c": 8.153, "beta": 100.76}, "sites": [["Mg", "2a", 0, 0, 0], ["Mg", "4i", 0.0363, 0, 0.6652], ["Mg", "4i", 0.2897, 0, 0.3784], ["Mg", "4i", 0.3279, 0, 0.0312], ["Mg", "4i", 0.3775, 0, 0.7187], ["N", "4i", 0.1355, 0, 0.4871], ["N", "4i", 0.1903, 0, 0.1378], ["N", "4i", 0.468, 0, 0.1809]]}}, "notes_on_the_results": {"notes": ["Through its 4 to 6 N, each Mg shares edges with 4 to 12 Mg, and corners with 8 to 14 Mg (Mg–N–Mg 86 to 169°).", "The crystal lies 92 meV per atom above another structure of this formula, one from the Materials Project in space group Ia-3. That structure has a formation energy of −0.922 eV per atom and 12.2 Å³ per atom, and is listed with 40 atoms in its primitive cell. On its own mesh of k-points, that structure's gap is 2.2 eV in r²SCAN. The Materials Project or the COD lists a sample in that space group.", "No moments survive from a start with parallel spins.", "The band gap is direct, at Γ. The valence bands are as high at a point near k = (0, 0.07, 0), to within 0.01 eV. Here k is in the reciprocal axes of the conventional cell."]}, "run_times": {"relaxation_and_ground_state": ["The learned potential PET-MAD, first guess at the structure, which DFT may not use (15 atoms): 16 s on 4 vCPUs (AMD EPYC).", "r²SCAN single point (15 atoms, 60 k-points, spin-polarised): 12 s on 4 vCPUs (AMD EPYC).", "r²SCAN single point (15 atoms, 240 k-points): 6 s on 16 vCPUs (AMD EPYC).", "r²SCAN relaxation (15 atoms, 60 k-points, 5 steps): 8 s on 16 vCPUs (AMD EPYC).", "r²SCAN single point with band energies (15 atoms, 60 k-points, bands at 138 k-points): 7 s on 16 vCPUs (AMD EPYC).", "r²SCAN single point with band energies, 2 runs (15 atoms, 60 k-points): 9 s (bands at 29 k-points) and 12 s (bands at 15 k-points) on 4 vCPUs (AMD EPYC).", "Together these used 8.9 vCPU-minutes."]}}